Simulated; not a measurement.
{"formula": "Y2O3", "space_group": "Ia-3", "property": "relaxed structure and ground state", "method": {"name": "optB86b-vdW", "program": "VASP 6.6.1", "in_general": "The crystal is relaxed with density functional theory in VASP, a plane-wave PAW code, using optB86b-vdW, a nonlocal van der Waals functional, with spin. DFT starts from a learned potential's guess (PET-MAD or PET-OMat) where that lies near the starting structure, and from the starting structure too where the guess goes far. A few collinear magnetic orders are tried wherever a moment survives, and the relaxation keeps the starting symmetry unless such an order lowers it. All this is at 0 K, for perfectly ordered crystals, without zero-point energy, spin–orbit coupling or a Hubbard U. VASP gives the energies, forces and stresses, and our own optimiser moves the atoms and the cell, with the stress corrected for the finite cutoff."}, "structure": {"cell": {"a": 10.6}, "sites": [["Y", "8a", 0, 0, 0], ["Y", "24d", 0.2829, 0, 0.25], ["O", "48e", 0.0981, 0.141, 0.6299]], "relaxed_in": "optB86b-vdW", "starting_structure": "a measured one from the Crystallography Open Database", "before_relaxation": {"space_group": "Ia-3", "cell": {"a": 10.604}, "sites": [["Y", "8a", 0, 0, 0], ["Y", "24d", 0.2824, 0, 0.25], ["O", "48e", 0.0985, 0.1405, 0.6306]]}}, "values": {"volume_Å3_per_atom": 14.89, "density_g_per_cm3": 5.04, "formation_energy_eV_per_atom": -3.786, "band_gap_eV": 4.15, "least_direct_gap_eV": 4.18, "magnetic_order": "none"}, "measured": ["Measured at 295 K: a = 10.604 Å (Ferreira et al., Journal of Synchrotron Radiation, 2005; COD 1513300). The relaxed volume is 0.1% smaller. In the measured cell, the relaxed fractional coordinates put every atom within 0.01 Å of its measured place."], "notes_on_the_results": {"notes": ["Relaxed Y₂O₃: space group Ia-3, 40 atoms in the primitive cell, 14.89 Å³ per atom, 5.04 g/cm³", "Neighbours: Y1 has 6 O at 2.28 Å [YO₆ octahedron, angles 80 to 100°]. Y2 has 6 O (2 at 2.25, 2 at 2.27 and 2 at 2.33 Å). O has 4 Y at 2.25 to 2.33 Å. The shortest Y–Y distance is 3.51 Å.", "Formation energy: −3.786 eV per atom, from hcp Y (space group P6_3/mmc) and O₂ molecules.", "Magnetism: no moments survive from a start with parallel spins.", "Band gap (optB86b-vdW): 4.15 eV, indirect, from a point near k = (0.5, 0, 0) to Γ. At their nearest, the two edges' k-points lie 0.30 Å⁻¹ apart. The least direct gap is 4.18 eV, at Γ. Here k is in the reciprocal axes of the conventional cell."]}, "run_times": {"this_calculation": ["The learned potential PET-MAD, first guess at the structure, which DFT may not use (40 atoms): 13 s on 4 vCPUs (AMD EPYC).", "VASP, optB86b-vdW single point, 2 runs (40 atoms): 3.4 min (32 k-points) and 5.7 min (2×2×2 k-mesh, spin-polarised, light settings) on 32 vCPUs (AMD EPYC).", "The learned potential PET-OMat, finite-difference Hessian to precondition DFT's relaxation (40 atoms): 12 s on 4 vCPUs (Intel Xeon).", "VASP, optB86b-vdW relaxation (40 atoms, 2×2×2 k-mesh, 5 steps): 10 min on 32 vCPUs (AMD EPYC).", "VASP, optB86b-vdW single point with band energies (40 atoms, 3×3×3 k-mesh, bands at 38 k-points): 11 min on 32 vCPUs (Intel Xeon).", "Together these used 16 vCPU-hours."]}}